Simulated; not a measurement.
{"formula": "Ba2Ti3O8", "space_group": "C2/m", "property": "orbital make-up of the electronic states", "method": {"name": "r²SCAN, with Löwdin's projections of the states", "program": "our DFT code", "known_error": "In our tests on 61 crystals, our DFT code and VASP agreed within 0.05 eV on a centre and 1 point on a share nine times in ten, but another choice of orbitals often changes a share by 10 to 60% of itself, and typically moves a centre by 0.1 eV, or by 0.3 for an early metal's d and 0.7 for a metal's p."}, "notes": ["Our DFT code projects the states on free atoms' orbitals, made orthogonal by Löwdin's method, and our own script averages over energy, so counts and shares are approximate.", "A shell's centre is the mean energy of the middle 80% of its filled states, over all its element's atoms, and its marks are the means around their 10% and 90% points. Its count includes its share of the bonds, so a formally empty shell has one too.", "What a shell has below the lowest energy that is counted, as in the 2s bands of N, O and F, is left out, so its count can be short.", "Energies are from the valence-band top, and states are counted down to −12 eV, or −17 for Ba 5p. A shell may have gaps between its marks, so its centre is a mean and needn't be a level. Weight in a distant band can pull a mark far out, and the centre too.", "The shares of the highest filled and the lowest empty state are means over any states that are degenerate with them. Those within 0.3 eV can differ, since a flatter band nearby can outweigh that state.", "The rest of the states lies in shells that aren't named, such as most elements' outer s, or in no orbital, as between the atoms. Most metals' empty p shells aren't projected on, so their neighbours' counts and shares take in part of that weight.", "The empty d shell of Ba is projected on for the shares, and not for the counts.", "The d shell of Ba is wide enough to take in part of the neighbours' states, so its weight in the filled states can be too high.", "These states are calculated without spin–orbit coupling, which would split Ba 5p.", "The remaining notes are on the crystal's structure and ground state.", "In a wide-gap oxide of Ti, V, Nb, Ta, Mo or W, the gap in r²SCAN is typically 0 to 15% below the measured edge of absorption, by our tests."], "structure": {"cell": {"a": 12.451, "b": 6.184, "c": 5.179, "beta": 109.71}, "sites": [["Ba", "4i", 0.2776, 0, 0.8266], ["Ti", "2a", 0, 0, 0], ["Ti", "4h", 0, 0.264, 0.5], ["O", "4i", 0.09, 0, 0.3957], ["O", "4i", 0.4026, 0, 0.5192], ["O", "8j", 0.0881, 0.2157, 0.8802]], "relaxed_in": "r²SCAN", "starting_structure": "a calculated one from the Alexandria database"}, "values": {"filled_shells": {"Ba 5p": {"electrons_per_atom": 5.9, "centre_eV": -10.29, "lower_mark_eV": -10.7, "upper_mark_eV": -8.7}, "Ti 3d": {"electrons_per_atom": 2.0, "centre_eV": -2.92, "lower_mark_eV": -3.7, "upper_mark_eV": -1.4}, "O 2p": {"electrons_per_atom": 5.0, "centre_eV": -2.02, "lower_mark_eV": -3.6, "upper_mark_eV": -0.4}}, "shares_within_0.3_eV_of_the_valence_band_top_percent": {"O 2p": 92, "Ba 5d": 2, "Ti 3d": 2, "the rest": 4}, "shares_within_0.3_eV_of_the_conduction_band_bottom_percent": {"Ti 3d": 83, "O 2p": 12, "Ba 5d": 2, "the rest": 3}, "shares_of_the_highest_filled_state_percent": {"O 2p": 92, "Ba 5d": 2, "Ti 3d": 1, "the rest": 5}, "shares_of_the_lowest_empty_state_percent": {"Ti 3d": 88, "O 2p": 8, "Ba 5d": 2, "the rest": 2}}, "ground_state": {"method": "r²SCAN", "program": "our DFT code", "energy_above_hull_meV_per_atom": 77, "magnetic_order": "none"}, "notes_on_the_results": {"notes": ["The highest energy at which Ba 5p holds most of the states is −9.83 eV, and the next band begins 5.55 eV above that."]}, "run_times": {"this_property": ["Our DFT code, r²SCAN single point with density of states, 2 runs (13 atoms, 5×5×5 k-mesh, 1,200-point k-mesh for the density of states): 24 to 28 s each on 16 vCPUs (AMD EPYC).", "Of these, the runs added for the analysis of the shells (methods run: r²SCAN) used 6.4 vCPU-minutes.", "Of these, the runs added for the analysis of the band edges (methods run: r²SCAN) used 7.5 vCPU-minutes.", "A calculation may also rest on runs that weren't added for it."]}}